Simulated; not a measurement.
{"formula": "SrPt2SnSb", "space_group": "P2_1/m", "property": "electric field gradients and quadrupole couplings", "method": {"name": "r²SCAN", "program": "dft", "known_error": "These runs use's own PAW data, which differ from the ground state's."}, "notes": ["The gradients are for atoms at rest. Vzz is the tensor's principal value of largest size. A coupling is the size of eQVzz/h, for the isotope's tabulated quadrupole moment Q (Stone, IAEA, INDC(NDS)-0833, 2021). A site's number counts its element's sites in the structure's order.", "Spin–orbit coupling is left out, which can move the gradients at and beside Pt, Sn and Sb. In our tests it moved some heavy elements' by next to nothing, and Bi's in Bi₂Se₃ by over half."], "caution": "Some of these results are doubtful; see the notes after them.", "values": {"sites": {"Sr": {"Vzz_1e21_V_per_m2": -2.95, "asymmetry": 0.87, "isotope": "87Sr", "quadrupole_coupling_size_MHz": 21.8, "highest_NQR_line_MHz": 3.4}, "Pt1": {"Vzz_1e21_V_per_m2": 4.93, "asymmetry": 0.12, "Vzz_axis": "at 87° to its shortest bond (to Sb)"}, "Pt2": {"Vzz_1e21_V_per_m2": 21.4, "asymmetry": 0.48, "Vzz_axis": "at 67° to its shortest bond (to Sn)"}, "Sn": {"Vzz_1e21_V_per_m2": 5.14, "asymmetry": 0.83}, "Sb": {"Vzz_1e21_V_per_m2": -17.9, "asymmetry": 0.41, "isotope": "121Sb", "quadrupole_coupling_size_MHz": 234, "highest_NQR_line_MHz": 68.2}}}, "structure": {"cell": {"a": 4.896, "b": 4.732, "c": 10.126, "beta": 93.18}, "sites": [["Sr", "2e", 0.2406, 0.25, 0.2482], ["Pt", "2e", 0.2677, 0.25, 0.6219], ["Pt", "2e", 0.819, 0.25, 0.0024], ["Sn", "2e", 0.3043, 0.25, 0.888], ["Sb", "2e", 0.7542, 0.25, 0.5035]], "relaxed_in": "r²SCAN", "starting_structure": "a calculated one from the Open Quantum Materials Database"}, "ground_state": {"method": "r²SCAN", "program": "dft", "energy_above_hull_meV_per_atom": 46, "magnetic_order": "none"}, "notes_on_the_results": {"notes": ["At Pt1, a coarser mesh of k-points changes the gradient by 5%.", "By Löwdin's projections in the DFT code, Pt1's d orbitals hold 9.07 electrons, and dxy + dx²−y² − (dxz + dyz)/2 − dz² is +0.04, with z along the axis of Vzz; Pt2's d orbitals hold 9.13 electrons, and dxy + dx²−y² − (dxz + dyz)/2 − dz² is −0.11, with z along the axis of Vzz. These counts move charge from anions to cations, so they compare only between sites with like neighbours, and to about 0.03 electron. A positive imbalance makes Vzz more positive, but uneven p orbitals, which aren't counted, often outweigh it.", "The gradient at Pt1 and Pt2 is what is left of large parts that cancel.", "At Sr, Sn and Sb, a coarser mesh of k-points may change the gradient by up to a quarter, or by 0.04 × 10²¹ V/m² where it is small.", "We haven't compared a gradient at Pt1 and Pt2 with measurement, so the known error doesn't cover it.", "Where the asymmetry is near 1, Vzz's sign and axis say little."]}, "run_times": {"this_property": ["r²SCAN single point with electric field gradients (10 atoms, 1,716 k-points): 1.7 min on 16 vCPUs (Intel Xeon).", "r²SCAN single point with electric field gradients on a coarser k-mesh as a check (10 atoms, 858 k-points): 69 s on 4 vCPUs (Intel Xeon).", "r²SCAN single point (10 atoms, 384 k-points): 11 s on 16 vCPUs (AMD EPYC).", "Together these used 35 vCPU-minutes."]}}